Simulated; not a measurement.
{"formula": "Ba4HfAs4", "space_group": "P4_2/nmc", "property": "band gap", "method": {"name": "HSE06, without phonons or spin–orbit coupling, but for the values that name the coupling", "program": "dft", "known_error": "In our tests on 150 semiconductors to which it gave 1 to 4 eV, HSE06 missed the measured gap by 0.3 eV on average, and was up to about 1 eV too narrow in ionic ones."}, "notes": ["HSE06's band edges were sought on its k-mesh, at points where the ground state's bands lie at or near their edges, and where its own levels pointed to a narrower gap. So a place that symmetry doesn't fix is usually taken from those bands, and is only rough.", "The change that spin–orbit coupling makes to the gap is from HSE06 made self-consistent with it.", "In our tests on 16 gaps under 4 eV, HSE06 with the coupling was 0.2 eV narrower than measured on average, and it can be 1 eV narrower in an ionic crystal.", "Coordinates of k are in the reciprocal axes of the conventional cell."], "caution": "The crystal's structure or ground state is in some doubt; see the notes after the results.", "values": {"band_gap_eV": 1.38, "gap_type": "indirect, but nearly direct", "valence_top_at": "Γ", "conduction_bottom_at": "near k = (0, 0, 0.09)", "least_direct_gap_eV": 1.39, "least_direct_gap_at": "Γ", "band_gap_with_spin_orbit_eV": 1.28, "least_direct_gap_with_spin_orbit_eV": 1.29}, "structure": {"origin_choice": 2, "cell": {"a": 9.409, "c": 7.109}, "sites": [["Ba", "8g", 0.25, 0.0255, 0.584], ["Hf", "2a", 0.75, 0.25, 0.75], ["As", "8g", 0.25, 0.5238, 0.0458]], "relaxed_in": "r²SCAN+rVV10", "starting_structure": "a calculated one from the Alexandria database"}, "ground_state": {"method": "r²SCAN+rVV10", "program": "dft", "energy_above_hull_meV_per_atom": 21, "band_gap_eV": 1.03, "band_gap_with_spin_orbit_eV": 0.95, "magnetic_order": "none"}, "notes_on_the_results": {"notes": ["At their nearest, the two edges' k-points lie 0.08 Å⁻¹ apart.", "The remaining notes are on the crystal's structure and ground state.", "The crystal lies 21 meV per atom above another structure of this formula, one built by analogy with a form of Ba₄TiAs₄, in space group P-43n."]}, "run_times": {"this_property": ["HSE06 single point with band energies (18 atoms, 36 k-points, bands at 4 k-points): 34 s on 32 vCPUs (AMD EPYC).", "HSE06 single point with band energies (18 atoms, 8 k-points, bands at 1 k-point): 32 s on 16 vCPUs (AMD EPYC).", "HSE06+SOC single point with band energies (18 atoms, 8 k-points, bands at 1 k-point): 2.6 min on 32 vCPUs (AMD EPYC).", "Together these used 1.8 vCPU-hours."]}}